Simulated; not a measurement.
{"step": "AlH3(N(CH3)3)* → AlH3* + N(CH3)3*", "covered_by": "hfac*, 4 in the cell, or 2.2 a nm²", "abbreviations": {"hfac": "hexafluoroacetylacetonate, C5HO2F6"}, "face": "θ-CuAl₂(001)", "about": "Part of a network of reactions for the thermal atomic layer deposition of CuAl2 on itself. The slab was cut from the crystal at rev-vdW-DF2's lattice (a = 6.044, c = 4.870 Å), and is 7.1 Å thick, with its lowest 55% of atoms held and Al outermost. In rev-vdW-DF2 it had the lowest surface energy of 29 endings of 9 low-index faces that aren't polar, each in its smallest cell, at chemical potentials midway between those of the film's equilibria with its two neighbouring solids. In rev-vdW-DF2's tests of this slab with Cl, CO and an adatom, a finer k-mesh than the energies' moved an energy of adsorption by up to 0.07 eV (5.8%), a wider cell (where the site was the same) by 0.02 eV (1.8%), and more held layers by 0.10 eV (8.0%), where the percentages are of those energies' mean size. The film is taken to be this form of the crystal, though it may grow in another, or be amorphous.", "method": "Plane-wave PAW DFT in our DFT code. rev-vdW-DF2 made the structures and vibrations, from starts that learned potentials proposed, and r²SCAN+rVV10, optB88-vdW and RPBE are single points on those structures. optB88-vdW is close kin to rev-vdW-DF2, so their agreement shows little. RPBE has no dispersion, so it binds large fragments too weakly, to the slab and to each other. A star marks what is adsorbed. Energies are electronic, with no zero-point energy unless they say so. PET-MAD ran with D3 dispersion. The slab is Al80Cu30, with its lowest 60 atoms held, in a cell of 1.83 nm² by 27.5 Å, with a dipole correction. Its k-mesh is 2×2 shifted for structures and 3×3 for energies, which are extrapolated from a Gaussian smearing of 0.2 eV. Each energy had a search for lower electronic states. rev-vdW-DF2's also tested for a magnet, and the other methods have spin only where it found one. In a bond or a structure the slab's atoms are marked (s) and the layer's (l), and z is from the slab's highest atom under the layer alone. Atoms count as bonded within 1.22 times the sum of their covalent radii plus 0.1 Å, and hollows of different stacking aren't told apart. Wavenumbers are with the slab held still, so by the reduced mass the stretch of a bond to one of its atoms is too low, by up to about half where that atom is much the lighter. The layer is held still too, so the stretch of a heavy atom's bond to one of its light atoms can be several times too low. The layer's copies are spectators, and whatever the equation names is added to them. Every structure has that same count, which stay whole on the slab but are arranged anew, and its energy is taken against the layer alone, as its own search arranged it, which needn't be the lowest way. What is added can squeeze the spectators into the rest of a small cell, which can cost more than on a wide face at this coverage. Only a metal atom that is added, bare or in a complex, may bond to spectators, and not if one of its ligands is their like. Any other bond to one counts as another species, and so as another step. Whether such a layer would form, or last at a process's temperature, isn't tested here. Each reactant and product is at its lowest found, in a cell of its own with the whole layer. But AlH3(N(CH3)3)* was sought by landing the free molecule, so a lower form may lie behind a barrier. A path may pass through such a form, and the values still count from the given one.", "the_layer_alone_in_rev-vdW-DF2": {"copies_by_their_bonds": {"C to 1 Al; O to 1 Al; O to 2 Al": 2, "C to 1 Al; O to 2 Al (×2)": 2}}, "search": "The learned potential PET-MAD began 18 scans and 40 guesses with the bonds half made, tried tops in 80 further arrangements of the spectators, and refined the lowest. DFT tried 2 of its lowest paths, and a lower one may exist. Moves between sites, of the spectators too, are taken to be faster than the step.", "known_errors": ["Against 15 barriers of small molecules on Ru, Rh, Ir and NiAl, derived from measurements (three are those of functionals that match molecular beams, one of them RPBE), the mean absolute error was 0.41 eV (46% of the mean size) in rev-vdW-DF2, 0.50 (55%) in r²SCAN+rVV10, 0.35 (39%) in optB88-vdW and 0.16 (18%) in RPBE. On average rev-vdW-DF2 put the 7 from the gas 0.56 eV (77%) too low, the 5 splittings on the surface 0.29 eV (31%) too low and the 3 recombinations 0.28 eV (22%) too high. In rev-vdW-DF2, 29 differences between them of over 0.2 eV (0.87 on average) were 58% off, and 86% had the right sign. So rev-vdW-DF2 missed our pass mark (0.2 eV and 25%, with differences under 50% off and 85% right in sign). RPBE met it. Trends between faces are barely tested. No measured case had a halogen, a precursor or a large ligand, or was on Mo or a silicide.", "In all 26 whole reactions that were checked against tabulated enthalpies (of metal halides, carbonyls and RuO₄), all four methods put the way from the gaseous precursor to the film too far uphill, by a mean 1.6 to 1.9 eV a molecule (47% to 57% of the mean size). Their spread doesn't show this error, and how it's shared among the steps is unknown.", "That check is of clean faces. Among spectators only two values were checked, water's binding among O on Ru and CO's barrier to burning among O on Rh (with 0.44 of a layer, against the measured 0.5), and the mean absolute error was 0.18 eV (20% of the mean size) in rev-vdW-DF2, 0.33 (37%) in r²SCAN+rVV10, 0.18 (21%) in optB88-vdW and 0.27 (30%) in RPBE. These are too few for a pass.", "A lower arrangement may exist. A fragment that is no step's reactant has seldom had such a start.", "Of 161 random states and tops on covered faces, a search twice as long from another seed found one lower by over 0.1 eV for 29 (18%), by 1.12 eV at most, and only a higher one for 25. It found one for 1 of the 2 that had none.", "In 14 random cases with no spin in the narrower cells, VASP's r²SCAN+rVV10 gave the saddles' heights over their two ends within 0.008 eV of this program's on average (1.0% of their mean size), and 0.04 eV at worst."], "outcome": "On the lowest proposed path DFT found no saddle, and its products relaxed straight back to the reactants. The path may rise further, so the barrier is a lower bound for it. The top is no stationary point: DFT relaxed it with its reacting coordinates held where PET-MAD's path was highest, and with springs on any other bond within the adsorbate that was about to part.", "top_above_the_reactants_eV": {"covered": {"rev-vdW-DF2": 0.94, "r²SCAN+rVV10": 1.11, "optB88-vdW": 1.0, "RPBE": 0.26, "range": "0.85 eV, 103% of their mean size (0.17 eV without RPBE)"}, "clean": {"rev-vdW-DF2": 0.82, "r²SCAN+rVV10": 0.97, "optB88-vdW": 0.81, "RPBE": 0.73}}, "top_above_the_free_molecule_eV": {"covered": {"r²SCAN+rVV10": -1.36, "optB88-vdW": -1.17, "RPBE": -0.11, "signs": "agree"}, "clean": {"rev-vdW-DF2": -0.93, "r²SCAN+rVV10": -1.03, "optB88-vdW": -0.91, "RPBE": -0.31}}, "entrance": "PET-MAD pressed the molecule through the layer onto the slab and lifted it off in several ways, and DFT relaxed only the highest point of the lowest one or two, with the height of its centre held and springs that keep its bonds from stretching far, which can raise it. A point whose layer then moved by over 0.8 Å is passed over, so the easiest way in may be lower. It lay 6.1 Å from the slab, and at -0.42 eV against the free molecule in rev-vdW-DF2. So no clear barrier over the gas was seen, but the potential may hide one further in. The layer moved by up to 0.4 Å in that relaxation, so a point further in may lie higher.", "rates": {"about": "By transition-state theory, at kT/h over the highest in free energy of the top and the two sides, with no tunnelling, diffusion or count of equivalent paths. Where two fragments meet, a constant is per site, and is to be multiplied by both coverages. The adsorbate's atoms vibrate harmonically on a rigid slab, with imaginary modes and those under 50 cm⁻¹ raised to that, which understates the entropy of what is loosely bound. They leave out the layer's own vibrations and the entropy of its arrangements. The products apart have no energy here, so no rise to them is counted.", "°C": [200, 300, 400], "forward": {"rev-vdW-DF2_zero_point_change_to_the_top_eV": -0.11, "rev-vdW-DF2_prefactor_over_the_top_at_300_°C_per_s": "1.6e+14", "log10_rate_constant_per_s": {"rev-vdW-DF2": [5.3, 7.0, 8.1], "r²SCAN+rVV10": [3.5, 5.5, 6.8], "optB88-vdW": [4.7, 6.4, 7.6], "RPBE": [12.6, 13.0, 13.1], "range": [9.1, 7.5, 6.3], "range_without_RPBE": [1.8, 1.5, 1.3]}}, "from_the_gas": {"about": "Of an ideal gas that is trapped at every collision, and then either leaves or takes this step, on 15 sites a nm². It assumes a free way to where the path begins, which may be a ready hole in the layer, so the real chance may be orders of magnitude lower.", "collisions_per_site_and_s_at_10_Pa": [8600.0, 7800.0, 7200.0], "log10_chance_per_collision_if_the_way_in_is_free": {"rev-vdW-DF2": [0.0, 0.0, 0.0], "r²SCAN+rVV10": [0.0, 0.0, 0.0], "optB88-vdW": [0.0, 0.0, 0.0], "RPBE": [-3.8, -3.9, -4.0], "range": [3.8, 3.9, 4.0], "range_without_RPBE": [0.0, 0.0, 0.0]}}}, "in_rev-vdW-DF2": {"apart": {"AlH3(N(CH3)3)*": "Al to 4 Al and 1 Cu; H to 1 Al (×3); Al to a spectator's O"}, "along_the_path": {"before": {"eV_against_the_top_on_the_structures_mesh": -0.83, "parting_Al1–N6_Å": 2.08, "bonded": "Al to 4 Al and 1 Cu; H to 1 Al (×3); Al to a spectator's O"}, "top": {"eV_against_the_top_on_the_structures_mesh": 0.0, "parting_Al1–N6_Å": 3.8, "bonded": "Al to 4 Al and 1 Cu; H to 1 Al (×3); Al to a spectator's O"}}, "at_the_top": {"bonds_to_the_slab_Å": {"Al1–Cu(s)": [2.52], "Al1–Al(s)": [2.7, 2.75, 2.82, 2.88], "H15–Al(s)": [1.76], "H16–Al(s)": [1.79], "H17–Al(s)": [1.85]}, "own_bonds_Å": {"C2–N6": 1.46, "N6–C7": 1.46, "N6–C11": 1.46, "Al1–H15": 1.75, "Al1–H16": 1.73, "Al1–H17": 1.72}, "bader_charge_e": -0.14, "bader_charges_e": {"Al1": 2.19, "C2": 0.33, "N6": -0.97, "C7": 0.34, "C11": 0.34}, "work_function_eV": {"the_layer_alone": 5.05, "with_it": 4.82}, "wavenumbers_cm-1": "10i 38 50 65 68 81 222 252 258 276 285 343 366 413 420 569 663 780 818 923 1027 1027 1038 1084 1085 1091 1167 1217 1258 1261 1264 1343 1390 1393 1398 1428 1429 1432 1435 1450 1457 1459 2821 2824 2835 2972 2974 2986 3024 3027 3034", "to_the_nearest_spectators_Å": ["Al1–O(l) 1.88", "H13–F(l) 2.60", "H3–F(l) 2.62"], "structure_Å": "Al1 0.00 0.00 1.22; C2 0.61 1.18 5.44; H3 1.41 0.43 5.55; H4 0.96 1.95 4.74; H5 0.44 1.66 6.43; N6 -0.60 0.55 4.93; C7 -1.04 -0.53 5.80; H8 -1.32 -0.16 6.81; H9 -1.92 -1.03 5.37; H10 -0.24 -1.27 5.92; C11 -1.66 1.52 4.72; H12 -1.95 2.03 5.67; H13 -2.55 1.01 4.32; H14 -1.34 2.28 4.00; H15 1.59 -0.71 1.40; H16 0.79 1.52 1.40; H17 -1.51 0.80 1.40; Cu(s) -0.08 -0.06 -1.30; Al(s) -1.84 1.53 -0.27; Al(s) 1.41 1.84 -0.26; Al(s) -1.69 -1.78 -0.29; Al(s) 1.84 -1.35 -0.22; O(l) -0.73 -1.73 1.38; F(l) -4.60 0.91 2.73; F(l) 3.39 -0.80 4.38"}}, "notes": ["Some of the clean face's values are from a cell of another width."], "notes_on_the_results": {"doubts": ["AlH3(N(CH3)3)*, with the layer, moves an atom of the slab by about 0.9 Å, so it doesn't simply lie on the face as that was cut.", "The top, with the layer, moves an atom of the slab by about 0.83 Å, so it doesn't simply lie on the face as that was cut.", "The top is taken against the reactant's rearranged layer too.", "Another path has a saddle in rev-vdW-DF2, at +1.25 eV from this top."]}, "run_times": ["a search for a fragment's layers with the learned potential PET-MAD (208 atoms): 3,384 s on 16 vCPUs (AMD EPYC).", "anneals by molecular dynamics, and relaxations with a learned potential, and not DFT (166 atoms): 98 s on one shared H100.", "relaxations with a learned potential, and not DFT (166 atoms): 2 s on one shared H100.", "rev-vdW-DF2 relaxation of a slab in our DFT code, 5 runs (166 atoms): 114 to 264 s each on 16 vCPUs (AMD EPYC, Intel Xeon).", "rev-vdW-DF2 single point on a slab in our DFT code, with a search for lower electronic states, 3 runs (166 atoms): 151 to 302 s each on 16 vCPUs (AMD EPYC, Intel Xeon).", "a search for a fragment's poses with the learned potential PET-MAD (127 atoms): 2,120 s on 16 vCPUs (Intel Xeon).", "a search for a step's saddles with the learned potential PET-MAD, 2 runs (127 to 183 atoms): 2,275 to 4,238 s each on 16 vCPUs (AMD EPYC).", "a search for a fragment's poses among spectators with the learned potential PET-MAD (183 atoms): 5,324 s on 16 vCPUs (AMD EPYC).", "rev-vdW-DF2 search for a saddle and its ends in our DFT code, with the learned potential PET-MAD choosing the steps (183 atoms): 4,540 s on 16 vCPUs (Intel Xeon).", "a run of our DFT code that needed more memory, 3 runs (166 to 183 atoms): 320 to 1,010 s each on 16 vCPUs (AMD EPYC, Intel Xeon).", "rev-vdW-DF2 single point on a slab in our DFT code, with a search for lower electronic states, 3 runs (166 to 183 atoms): 151 to 657 s each on 32 vCPUs (AMD EPYC, Intel Xeon).", "r²SCAN+rVV10 single point on a slab in our DFT code, with a search for lower electronic states, 3 runs (166 to 183 atoms): 391 to 955 s each on 16 vCPUs (Intel Xeon).", "optB88-vdW single point on a slab in our DFT code, with a search for lower electronic states, 3 runs (166 to 183 atoms): 111 to 380 s each on 16 vCPUs (AMD EPYC, Intel Xeon).", "RPBE single point on a slab in our DFT code, with a search for lower electronic states, 3 runs (166 to 183 atoms): 79 to 263 s each on 16 vCPUs (AMD EPYC, Intel Xeon).", "rev-vdW-DF2 force constants of an adsorbate by finite differences in our DFT code, 3 runs (183 atoms): 1,134 to 1,549 s each on 16 vCPUs (AMD EPYC, Intel Xeon)."]}